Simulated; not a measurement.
{"formula": "LiRuPdSi", "space_group": "F-43m", "property": "plasma frequency and Fermi velocity", "method": {"name": "r²SCAN", "program": "The DFT code and BoltzTraP2 26.3.1", "known_error": "In our tests on 28 metals, its plasma frequencies missed the measured ones by 13% in the median and were mostly too high, most of all in the magnets Fe and FeSn, at 1.7 and 2.6 times the measured."}, "notes": ["BoltzTraP2 interpolated the bands from 145 irreducible k-points. The sums over the Fermi surface are at 300 K, without spin–orbit coupling. The plasma frequency is Drude's, unscreened. All electrons are taken to have one mean free path λ, which isn't calculated. Correlations that make electrons heavier are left out."], "structure": {"cell": {"a": 5.794}, "sites": [["Li", "4a", 0, 0, 0], ["Ru", "4c", 0.25, 0.25, 0.25], ["Pd", "4d", 0.75, 0.75, 0.75], ["Si", "4b", 0.5, 0.5, 0.5]], "relaxed_in": "r²SCAN", "starting_structure": "a calculated one from the Alexandria database"}, "values": {"plasma_frequency_eV": 6.18, "rms_fermi_velocity_1e5_m_per_s": 7.96, "resistivity_times_mean_free_path_1e-16_ohm_m2": 10.4}, "ground_state": {"method": "r²SCAN", "program": "dft", "energy_above_hull_meV_per_atom": 0, "magnetic_order": "none"}, "notes_on_the_results": {"notes": ["On their own k-mesh, these sums have 0.28 states per eV and atom at the Fermi level."]}, "run_times": {"this_property": ["r²SCAN single point with band energies, 3 runs (4 atoms, 1,024 k-points): from 9 s (bands at 56 k-points) to 19 s (bands at 320 k-points) on 4 vCPUs (Intel Xeon), summing to 40 s.", "BoltzTraP2, band interpolation and Boltzmann transport, 2 runs (4 atoms, 3 bands): 8 s (145 irreducible k-points) and 12 s (56 irreducible k-points) on 4 vCPUs (Intel Xeon).", "Together these used 4.0 vCPU-minutes."]}}